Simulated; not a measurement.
{"formula": "CsSbH2Cl8", "space_group": "P-1", "property": "point defect", "of": {"defect": "interstitial Cs"}, "method": {"name": "r²SCAN+rVV10 supercell at one k-point, searched from several starting structures in PBEsol, corrected for its size, and set against HSE06's band edges", "program": "VASP 6.6.1, with our DFT code for the band edges and the permittivity, and pydefect 0.10.1 for the correction"}, "notes": ["Charges from +1 to −1 were calculated, in a supercell of 48 atoms whose images lie 10.8 Å apart. There, at one mean-value k-point, away from Γ, VASP relaxed four defect structures with PBEsol, and then, with r²SCAN+rVV10, the best at each charge that the defect held. A relaxation stops, often at its first step in the second functional, once it is predicted to gain under 4 meV more in the first or 8 meV in the second, and that gain is counted. One that runs out of steps may have up to 50 meV left. The size correction (after Kumagai and Oba) uses a static permittivity of 4.1 to 5.5 by axis.", "Only its likeliest places were calculated, so a lower one may have been missed.", "The remaining notes are on the crystal's structure and ground state.", "The gap of a halide in r²SCAN+rVV10 is typically 25 to 35% too narrow, by our tests."], "caution": "Some of these results are doubtful; see the notes after them.", "values": {"stable_charges": null, "transition_levels": null, "formation_energy_with_fermi_level_at_valence_band_top_eV": null, "formation_energy_with_fermi_level_in_mid_gap_eV": null}, "structure": {"cell": {"a": 6.291, "b": 6.366, "c": 8.009, "alpha": 75.46, "beta": 82.4, "gamma": 81.78}, "sites": [["Cs", "1a", 0, 0, 0], ["Sb", "1g", 0, 0.5, 0.5], ["H", "2i", 0.3918, 0.1917, 0.2722], ["Cl", "2i", 0.1089, 0.5453, 0.7629], ["Cl", "2i", 0.2154, 0.1492, 0.5417], ["Cl", "2i", 0.3016, 0.6706, 0.3413], ["Cl", "2i", 0.4527, 0.2182, 0.1073]], "relaxed_in": "r²SCAN+rVV10", "starting_structure": "a calculated one from the Alexandria database"}, "ground_state": {"method": "r²SCAN+rVV10", "program": "our DFT code", "energy_above_hull_meV_per_atom": 10, "magnetic_order": "none"}, "notes_on_the_results": {"notes": ["The band edges are HSE06's, by our DFT code, 3.4 eV apart. Aligned by the mean electrostatic potential, HSE06's valence-band top lies 0.62 eV below r²SCAN+rVV10's, and its conduction-band bottom 0.31 eV above r²SCAN+rVV10's, whose gap is 2.46 eV with the supercell's settings. These values leave out spin–orbit coupling, which hardly changes the ground state's gap. Unless it is said below, a deep level stays put while those edges move, so its depth changes by that edge's shift.", "The defect's levels aren't settled, since at a charge of +1 and −1 the whole cell rearranged. Started from the same rearrangement, the perfect supercell gains nothing that matters in PBEsol, so the rearrangement is the defect's own, and reaches too far for this cell.", "These further numbers aren't settled. States at a charge of +1 and −1 aren't counted, since the whole cell rearranged. If they are counted, then by r²SCAN+rVV10's own states, at +1 and −1, (+1/−1) lies 0.47 eV below the conduction-band bottom. The formation energy in mid-gap is then 1.18 eV, under the conditions of growth that favour the defect most."], "on_the_method": {"known_error": "This sort of defect wasn't checked systematically, but donors' levels deeper than 0.1 eV were 0.4 eV from measured ones on average, and anion vacancies' 0.6 eV; formation energies were 0.5 eV off for Schottky and Frenkel pairs, nearly all in halides, and a like calculation of neutral oxygen vacancies was 0.8 eV off."}}, "run_times": {"this_property": ["Our DFT code, r²SCAN single point (12 atoms, 45 k-points): 7 s on 4 vCPUs (AMD EPYC).", "Our DFT code, r²SCAN single point (12 atoms, 144 k-points): 7 s on 16 vCPUs (AMD EPYC).", "Our DFT code, r²SCAN single point with band energies, 2 runs (12 atoms, 45 k-points): 6 s (bands at 145 k-points) and 8 s (bands at 67 k-points) on 16 vCPUs.", "Our DFT code, r²SCAN single point with band energies, 2 runs (12 atoms): 24 s (45 k-points, bands at 30 k-points) and 31 s (75 k-points, bands at 4 k-points) on 4 vCPUs (Intel Xeon).", "Our DFT code, HSE06 single point with band energies (12 atoms, 45 k-points, bands at 6 k-points): 2.8 min on 16 vCPUs (Intel Xeon).", "Our DFT code, r²SCAN DFPT Γ-point phonons, permittivity and Born charges with their ground state (12 atoms, 60 k-points, further k-points of its own for the field's response): 40 s on 16 vCPUs (AMD EPYC).", "pydefect, finite-size charge corrections, 6 runs: 2 to 3 s each on 4 vCPUs (AMD EPYC), summing to 17 s.", "Its runs, timed or not, include those on the perfect crystal, and any on an element, but not those behind its hull of competing phases."]}}